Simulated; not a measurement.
{"formula": "Ca4SeS3", "space_group": "P2/c", "property": "effective masses", "method": {"name": "r²SCAN without spin–orbit coupling or phonons, as the bare bands' conductivity masses, averaged over each edge's carriers at 300 K", "program": "The DFT code and BoltzTraP2 26.3.1", "known_error": "In our tests against HSE06 with spin–orbit coupling, r²SCAN's mean masses were 8% off for the electrons of 12 semiconductors and 13% off for the holes of nine, which were mostly too light."}, "notes": ["A carrier's mass is the harmonic mean over directions.", "The distance to the next band is the least at one k-point, among the states within 0.1 eV of the edge.", "The remaining notes are on the crystal's structure and ground state.", "The gap in r²SCAN is typically 20 to 30% too narrow, by our tests."], "structure": {"cell": {"a": 7.05, "b": 8.143, "c": 7.049, "beta": 109.48}, "sites": [["Ca", "4g", 0.2513, 0.121, 0.0043], ["Ca", "4g", 0.2573, 0.3709, 0.4987], ["Se", "2e", 0, 0.6257, 0.25], ["S", "2e", 0, 0.1239, 0.25], ["S", "2f", 0.5, 0.3738, 0.25], ["S", "2f", 0.5, 0.8761, 0.25]], "relaxed_in": "r²SCAN", "starting_structure": "a calculated one from the Alexandria database"}, "values": {"electron_mass_mₑ": 0.42, "electron_masses_by_direction_mₑ": {"at 2° from [101]": 0.42, "across that direction": 0.43}, "electron_density_of_states_mass_mₑ": 1.1, "effective_density_of_conduction_states_at_300_K_per_cm3": 2.7e+19, "conduction_bottom_at": "Γ", "distance_to_the_next_conduction_band_eV": 0.0, "hole_mass_mₑ": 0.88, "hole_masses_by_direction_mₑ": {"at 7° from c": 0.81, "at 7° from the normal to the bc plane": 0.91, "along b": 0.92}, "hole_density_of_states_mass_mₑ": 1.2, "effective_density_of_valence_states_at_300_K_per_cm3": 3.2e+19, "valence_top_at": "Γ", "distance_to_the_next_valence_band_eV": 0.0}, "ground_state": {"method": "r²SCAN", "program": "dft", "energy_above_hull_meV_per_atom": 7, "magnetic_order": "none"}, "run_times": {"this_property": ["r²SCAN single point with band energies, 6 runs (16 atoms, 36 k-points): from 15 s (bands at 50 k-points) to 45 s (bands at 272 k-points) on 16 vCPUs (AMD EPYC), summing to 2.8 min.", "BoltzTraP2, band interpolation and Boltzmann transport (16 atoms, 6 bands, 807 irreducible k-points): 31 s on 4 vCPUs (AMD EPYC).", "Together these used 47 vCPU-minutes."]}}